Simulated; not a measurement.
{"series": "Core levels after adsorption of CH3 on the close-packed faces of bare metals", "what_changes": "the metal", "about": "These values are gathered from the members' own records, and the series may have further members that aren't given here. A pair of members is compared in the methods that have both. The methods disagree on it if two put it in opposite orders, each by more than any stated margin, and it's otherwise too close to tell if one is within that margin. Signs are counted likewise. A percentage is null where the mean size is within the margin. Agreement between methods doesn't show that they're right.", "quantities": [{"quantity": "C 1s binding energy from the Fermi level, in eV", "methods_and_checks": ["Plane-wave PAW DFT in VASP 6.6.1, as the difference of total energies with and without a core hole, corrected on a surface for the hole's periodic images. Each functional takes the same structure, which r²SCAN+rVV10 in our DFT code relaxed, mostly from a learned potential's proposal. Each element's binding energies are tied to one measured line, so the functionals' agreement on their size shows little, and it's their changes between members that test them. The runs have a frozen core, and on our test molecules r²SCAN's 2p shifts of Al, Si, P and S were on average 6 to 7% larger than all-electron PySCF's, by up to 0.6 eV, and some metals' were off by as large a share or more. A small shift whose initial- and final-state parts nearly cancel can be off by a larger one. A member with unlike atoms of an element gives the sort that its note names. Unless the quantity names an element, that atom can be of another element from one member to the next, as the one that binds comes first. Outside metals each face has its own zero, its vacuum level, so a change of binding energy between faces includes that of their potentials, and spectra wouldn't show it as it stands. Members can differ in their site and coverage, and their own records have the known errors."], "members": [{"member": "bare Cu(111)", "note": "1s of C in CH3, bonded to 3 H, and to 3 Cu of the surface", "r²SCAN": 283.61, "RPBE": 283.72, "PBEsol": 283.75}, {"member": "bare Mo(110)", "note": "1s of C in CH3, bonded to 3 H, and to 3 Mo of the surface", "r²SCAN": 284.18, "RPBE": 284.25, "PBEsol": 284.3}, {"member": "bare Ru(0001)", "note": "1s of C in CH3, bonded to 3 H, and to 3 Ru of the surface", "r²SCAN": 284.09, "RPBE": 284.18, "PBEsol": 284.22}, {"member": "bare Rh(111)", "note": "1s of C in CH3, bonded to 3 H, and to 3 Rh of the surface", "r²SCAN": 284.02, "RPBE": 284.1, "PBEsol": 284.14}, {"member": "bare Ir(111)", "note": "1s of C in CH3, bonded to 3 H, and to Ir of the surface", "r²SCAN": 282.53, "RPBE": 282.65, "PBEsol": 282.65}], "agreement": {"margin": 0.1, "all methods": {"on_each_member's_sign": {"agree": 5, "disagree": 0}, "on_each_pair's_order": {"agree": 8, "disagree": 0, "too_close_to_tell": 2}}, "RPBE against r²SCAN": {"on_each_member's_sign": {"agree": 5, "disagree": 0}, "on_each_pair's_order": {"agree": 8, "disagree": 0, "too_close_to_tell": 2}, "mean_difference": 0.094, "mean_absolute_difference_as_percent_of_the_mean_size": 0.0, "mean_absolute_difference_in_changes_between_members_as_percent_of_their_mean_size": 3.4}, "PBEsol against r²SCAN": {"on_each_member's_sign": {"agree": 5, "disagree": 0}, "on_each_pair's_order": {"agree": 8, "disagree": 0, "too_close_to_tell": 2}, "mean_difference": 0.126, "mean_absolute_difference_as_percent_of_the_mean_size": 0.0, "mean_absolute_difference_in_changes_between_members_as_percent_of_their_mean_size": 1.3}}}, {"quantity": "shift from the substrate's own line, of a surface atom that the species has changed, in eV", "methods_and_checks": ["Plane-wave PAW DFT in VASP 6.6.1, as the difference of total energies with and without a core hole, corrected on a surface for the hole's periodic images. Each functional takes the same structure, which r²SCAN+rVV10 in our DFT code relaxed, mostly from a learned potential's proposal. Each element's binding energies are tied to one measured line, so the functionals' agreement on their size shows little, and it's their changes between members that test them. The runs have a frozen core, and on our test molecules r²SCAN's 2p shifts of Al, Si, P and S were on average 6 to 7% larger than all-electron PySCF's, by up to 0.6 eV, and some metals' were off by as large a share or more. A small shift whose initial- and final-state parts nearly cancel can be off by a larger one. A member with unlike atoms of an element gives the sort that its note names. Unless the quantity names an element, that atom can be of another element from one member to the next, as the one that binds comes first. Outside metals each face has its own zero, its vacuum level, so a change of binding energy between faces includes that of their potentials, and spectra wouldn't show it as it stands. Members can differ in their site and coverage, and their own records have the known errors."], "members": [{"member": "bare Cu(111)", "note": "2p3/2 of surface Cu bonded to 9 Cu, and to C of the species", "r²SCAN": -0.16, "RPBE": -0.16, "PBEsol": -0.15}, {"member": "bare Mo(110)", "note": "3d5/2 of surface Mo bonded to 10 Mo, and to C of the species", "r²SCAN": -0.13, "RPBE": -0.15, "PBEsol": -0.15}, {"member": "bare Ru(0001)", "note": "3d5/2 of surface Ru bonded to 9 Ru, and to C of the species", "r²SCAN": -0.22, "RPBE": -0.21, "PBEsol": -0.19}, {"member": "bare Rh(111)", "note": "3d5/2 of surface Rh bonded to 9 Rh, and to C of the species", "r²SCAN": -0.26, "RPBE": -0.28, "PBEsol": -0.27}, {"member": "bare Ir(111)", "note": "4f7/2 of surface Ir bonded to 9 Ir, and to C of the species", "r²SCAN": -0.32, "RPBE": -0.31, "PBEsol": -0.31}], "agreement": {"margin": 0.1, "all methods": {"on_each_member's_sign": {"agree": 5, "disagree": 0}, "on_each_pair's_order": {"agree": 3, "disagree": 0, "too_close_to_tell": 7}}, "RPBE against r²SCAN": {"on_each_member's_sign": {"agree": 5, "disagree": 0}, "on_each_pair's_order": {"agree": 3, "disagree": 0, "too_close_to_tell": 7}, "mean_difference": -0.004, "mean_absolute_difference_as_percent_of_the_mean_size": 5.5, "mean_absolute_difference_in_changes_between_members_as_percent_of_their_mean_size": null}, "PBEsol against r²SCAN": {"on_each_member's_sign": {"agree": 5, "disagree": 0}, "on_each_pair's_order": {"agree": 3, "disagree": 0, "too_close_to_tell": 7}, "mean_difference": 0.004, "mean_absolute_difference_as_percent_of_the_mean_size": 7.3, "mean_absolute_difference_in_changes_between_members_as_percent_of_their_mean_size": null}}}]}